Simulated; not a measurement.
{"formula": "RbPt2S3", "space_group": "R-3m", "property": "spin–orbit splittings at the band edges", "method": {"name": "r²SCAN with spin–orbit coupling", "program": "dft", "known_error": "In our tests on 11 semiconductors with no atom heavier than tellurium, r²SCAN's split-off energies were typically 5% under the measured ones (in Carrier and Wei, arXiv:cond-mat/0403409), while its gaps are usually too narrow, and its spin splittings have had only one test against measurement (Sakano et al., arXiv:1205.3005)."}, "notes": ["The bands, and so the gap, were made self-consistent with spin–orbit coupling, with no atom moved.", "The crystal has an inversion, which with time reversal keeps every level twofold, so no band's spins are split.", "Coordinates of k are in the reciprocal axes of the conventional cell.", "The remaining notes are on the crystal's structure and ground state.", "The gap in r²SCAN is typically 20 to 30% too narrow, by our tests.", "With spin–orbit coupling a gap in r²SCAN is usually too narrow, so it needn't be nearer the real one than the gap without."], "structure": {"cell": {"a": 7.096, "c": 20.192}, "sites": [["Rb", "6c", 0, 0, 0.194], ["Pt", "3a", 0, 0, 0], ["Pt", "9e", 0.5, 0, 0], ["S", "18h", 0.1628, 0.8372, 0.6086]], "relaxed_in": "r²SCAN", "starting_structure": "a calculated one from the Materials Cloud three-dimensional crystals database, as copied in the data set Massive Atomic Diversity"}, "values": {"r²SCAN_gap_without_the_coupling_eV": 1.45, "r²SCAN_gap_with_the_coupling_eV": 1.35, "valence_top_at": "zone-boundary point k = (0, 0.5, 1)", "conduction_bottom_at": "zone-boundary point k = (0, 0.5, 1)", "valence_spin_splitting_meV": 0, "valence_spin_splitting_coefficient_α_eV_Å": 0, "conduction_spin_splitting_meV": 0, "conduction_spin_splitting_coefficient_α_eV_Å": 0}, "ground_state": {"method": "r²SCAN", "program": "dft", "energy_above_hull_meV_per_atom": 0, "magnetic_order": "none"}, "notes_on_the_results": {"notes": ["Without the coupling, neither edge is a threefold level that lies clear of the other bands, so no split-off energy is given."]}, "run_times": {"this_property": ["r²SCAN+SOC single point with band energies (12 atoms, 50 k-points, with a search for the band edges over many further k-points): 14 s on 16 vCPUs (AMD EPYC)."]}}